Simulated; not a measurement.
{"step": "the O vacancy + H₂ → 2 H on its cations", "site": "a vacancy of O", "place": "1.7 Å into the amorphous In₃GaZn₂O₈ from interface 2, amorphous In₃GaZn₂O₈ over amorphous Al₂O₃", "stack": "amorphous Al₂O₃ on amorphous In₃GaZn₂O₈", "series": ["the reactions of one O vacancy (at O109, a vacancy of O) in a stack of amorphous Al₂O₃ on amorphous In₃GaZn₂O₈, by the reagent", "the step the O vacancy + H₂ → 2 H on its cations, at the O vacancy of amorphous In₃GaZn₂O₈ in a stack of amorphous Al₂O₃ on amorphous In₃GaZn₂O₈, by its depth at interface 2, amorphous In₃GaZn₂O₈ over amorphous Al₂O₃", "the O vacancy + H₂ → 2 H on its cations, at the vacancy that O109 leaves in a stack of amorphous Al₂O₃ on amorphous InGa₃Zn₂O₈, and in stacks made from the same glass, by the channel's share of In among In and Ga"], "model": "The clean cell has 270 atoms and is 11.0 × 11.0 Å in the plane. It repeats 15 Å of amorphous In₃GaZn₂O₈ and 12 Å of amorphous Al₂O₃, with no vacuum. The periodic stack has 15 Å of amorphous In₃GaZn₂O₈ and 12 Å of amorphous Al₂O₃, with two abrupt interfaces and no hydrogen. Both glasses were melted and quenched together, with walls to keep their cations from mixing, on the learned potential NEP89, and then annealed on the learned potential PET-MAD, while a restraint kept the layers from polarising along the normal. This one was chosen from 8 that r²SCAN relaxed, by their energies, gaps, built-in fields and odd coordinations. It was quenched as InGaZnO₄, and In then replaced half of the Ga, evenly in depth and on the sites with more neighbours. r²SCAN aged it by keeping whichever of 882 local disturbances lowered it, and relaxed its atoms and its period at a fixed area. The glass rearranged on that replacement, with atoms moving by up to 2.1 Å, so a site may have other neighbours than in the InGaZnO₄ stack. It is one model of many possible local structures.", "method": "Plane-wave PAW DFT in our DFT code, with waves that fade out about a cutoff of 510 eV and end at 561, the one k-point (¼, ¼, ¼) and 0.01 eV of Gaussian smearing. A model of springs sketched routes for this step, with its possible partners and the sides from which they meet. PET-MAD and another learned potential followed those, and proposed 5 routes. The meta-GGA r²SCAN took a single point at each one's top, and relaxed the ends of the lowest 3, with all atoms free in a fixed lattice. It ran a climbing-image nudged elastic band of five inner images on 3 of them, and the one with about the lowest top is given, with a preference for the named bonds and for low ends. The screened hybrid HSE06 then relaxed that route's ends and band again. The values in the double range-separated hybrid HISS are single points on HSE06's structures. The values in r²SCAN+rVV10 and the GGA RPBE are single points on r²SCAN's structures. The periodic images of each stage's fitted dipole are removed by this study's own model of layered dielectrics. Every functional's start, top and end were solved with a search for lower electronic states. This is one step at one site of one model, and another mechanism can be lower. The energies have no vibrations, tunnelling or temperature.", "known_errors": "Against 10 measured activation energies of H₂'s reaction with dangling bonds and of the H's loss, with zero-point terms, HSE06 was 0.35 eV off on average (16% of their size). That missed our marks, but beat predicting no change between like cases. The others' mean misses were: HISS 0.36 eV (17%), r²SCAN 0.39 eV (18%). At the Si and Ge of a channel, its barriers counted from H₂ in the gas were on average 0.33 eV too low (21%), and its energies to free an H atom 0.48 eV too high (18%). Some of the measured barriers count from H₂ dissolved in the oxide, which could move that first error by 0.1 eV (6%) either way. Those are all in Si, SiGe, SiC or SiO₂, and no other material's, passivant's or step's energy was checked. In 162 cases drawn at random, a wider search from another seed found a top over 0.1 eV lower in r²SCAN for 11, by up to 1.05 eV (65% of its barrier). In 124 cases, VASP's r²SCAN barrier on the same structures differed by 0.01 eV on average (0.9%). A site alone was relaxed once from the clean stack's structure, with no search for lower forms. ", "notes": ["In HSE06 and r²SCAN the program warned that an end may lie above its minimum, which would make the barrier from it too low."], "conventions": "The reaction energy is the end's less the start's. Each is this route's own local minimum, with the reactants or the products side by side, and their lowest form can lie well under it. Atoms keep their numbers in the clean stack, but for added ones and the site's own H, which follow those, and z runs across the layers. Each near atom is given in one periodic image, so a bond may cross the cell's edge. An IAO charge is an atom's charge in our DFT code's intrinsic atomic orbitals.", "bonds_in_HSE06": {"broken": ["In35–Zn49", "H271–H272"], "formed": ["In32–H272", "In35–H272", "Zn49–H271", "Zn55–H271"]}, "barrier_eV": {"HSE06": 1.1, "HISS": 1.03, "r²SCAN": 1.11, "r²SCAN+rVV10": 1.14, "RPBE": 1.4}, "reverse_barrier_eV": {"HSE06": 1.14, "HISS": 1.27, "r²SCAN": 1.14, "r²SCAN+rVV10": 1.13, "RPBE": 1.03}, "reaction_energy_eV": {"HSE06": -0.04, "HISS": -0.24, "r²SCAN": -0.03, "r²SCAN+rVV10": 0.0, "RPBE": 0.36}, "eV over the neutral site alone and H₂ in the gas": {"start": {"HSE06": 0.61, "HISS": 0.56, "r²SCAN": 0.51, "r²SCAN+rVV10": 0.38, "RPBE": 0.92}, "end": {"HSE06": 0.57, "HISS": 0.32, "r²SCAN": 0.48, "r²SCAN+rVV10": 0.39, "RPBE": 1.28}}, "agreement_of_the_functionals": {"spread_of_the_barrier": "0.37 eV, or 34% of HSE06's barrier", "all_give_the_reaction_energy_one_sign": false}, "paths": {"HSE06": {"distance_along_it_angstrom": [0.0, 2.38, 4.46, 7.36, 9.5, 10.67, 13.16], "uncorrected_energy_eV": [0.0, 0.17, 0.23, 1.1, 0.14, 0.23, -0.04], "lengths_angstrom": {"In32–H271": [4.09, 3.22, 2.55, 2.93, 2.42, 2.82, 3.26], "In32–H272": [3.55, 2.72, 2.98, 2.76, 3.23, 2.81, 1.93], "In35–Zn49": [2.93, 2.86, 2.83, 2.99, 3.4, 3.37, 3.45], "In35–H272": [3.41, 2.57, 2.6, 2.09, 1.82, 1.75, 1.86], "Zn49–H271": [5.62, 4.27, 3.59, 2.7, 2.67, 1.95, 1.64], "Zn55–H271": [4.84, 3.08, 2.46, 1.6, 1.57, 1.67], "H271–H272": [0.74, 0.75, 0.75, 1.1, 2.33, 2.11, 2.08]}}, "r²SCAN": {"distance_along_it_angstrom": [0.0, 1.58, 3.6, 6.73, 8.63, 9.71, 12.43], "uncorrected_energy_eV": [0.0, 0.11, 0.25, 1.12, 0.11, 0.21, -0.03], "lengths_angstrom": {"In32–H271": [4.1, 3.48, 2.66, 2.81, 2.45, 2.81, 3.27], "In32–H272": [3.53, 3.01, 2.91, 2.73, 3.19, 2.81, 1.93], "In35–Zn49": [2.92, 2.88, 2.82, 2.88, 3.35, 3.32, 3.44], "In35–H272": [3.36, 2.85, 2.53, 2.11, 1.8, 1.75, 1.86], "Zn49–H271": [5.65, 4.81, 3.71, 2.7, 2.59, 1.96, 1.63], "Zn55–H271": [4.85, 3.76, 2.56, 1.6, 1.58, 1.55, 1.66], "H271–H272": [0.74, 0.74, 0.74, 1.11, 2.35, 2.16, 2.1]}}}, "hydrogen's_vibrations_in_r²SCAN": {"moving_atoms_with_all_others_held": ["H271", "H272"], "harmonic_modes_per_cm": {"start": [274, 401, 470, 541, 698, 4345], "top": ["848i", 511, 909, 960, 1028, 1602], "end": [572, 753, 1093, 1158, 1410, 1669], "H₂ in the gas": [4437]}, "zero_point_energy_to_add_eV": {"barrier": {"H": -0.107, "D": -0.075}, "top_over_H₂_in_the_gas": {"H": 0.04, "D": 0.03}, "reverse_barrier": {"H": -0.102, "D": -0.072}, "reaction_energy": {"H": -0.005, "D": -0.003}}}, "rates": {"about": "Estimates as (kT/h) exp(−barrier/kT), with any zero-point term above, and with no entropy or tunnelling. They are for atoms that already lie as at that end, so the supply of a reactant isn't in them. A barrier under 0.15 eV has none, nor has a path with no top between its ends, or an end that is held or that lies over a dip. The isotope ratio is from the harmonic partition functions of the modes above. An error of 0.1 eV is a factor of 18 at 125 °C, and of 6 at 400 °C.", "forward at 125 °C": {"log10_per_second": {"HSE06": 0.3, "HISS": 1.2, "r²SCAN": 0.2, "r²SCAN+rVV10": -0.2, "RPBE": -3.4}, "spread_in_decades": 4.6, "rate_over_that_with_D_for_every_moving_H": 3.9}, "forward at 400 °C": {"log10_per_second": {"HSE06": 5.7, "HISS": 6.2, "r²SCAN": 5.6, "r²SCAN+rVV10": 5.4, "RPBE": 3.5}, "spread_in_decades": 2.7, "rate_over_that_with_D_for_every_moving_H": 2.7}, "reverse at 125 °C": {"log10_per_second": {"HSE06": -0.2, "HISS": -1.9, "r²SCAN": -0.2, "r²SCAN+rVV10": -0.1, "RPBE": 1.2}, "spread_in_decades": 3.1, "rate_over_that_with_D_for_every_moving_H": 2.4}, "reverse at 400 °C": {"log10_per_second": {"HSE06": 5.4, "HISS": 4.4, "r²SCAN": 5.4, "r²SCAN+rVV10": 5.5, "RPBE": 6.2}, "spread_in_decades": 1.8, "rate_over_that_with_D_for_every_moving_H": 1.8}}, "electrons_in_HSE06": {"gap of amorphous In₃GaZn₂O₈, eV": 2.26, "start": {"iao_charges": {"H271": 0.01, "H272": 0.03, "Zn49": 1.33, "Zn55": 1.38, "In35": 0.58, "In32": 1.18}, "localised orbitals over the valence edge of amorphous In₃GaZn₂O₈": [{"eV": 0.77, "spin": "both", "filling": 1.0, "largest_shares": {"Zn49": 0.17, "In35": 0.14, "Zn55": 0.14, "O65": 0.07}}]}, "top": {"iao_charges": {"H271": -0.31, "H272": -0.1, "Zn49": 1.44, "Zn55": 1.48, "In35": 0.71, "In32": 1.21}, "localised orbitals over the valence edge of amorphous In₃GaZn₂O₈": [{"eV": 1.47, "spin": "both", "filling": 1.0, "largest_shares": {"H271": 0.2, "H272": 0.15, "In35": 0.12, "Zn49": 0.09}}]}, "end": {"iao_charges": {"H271": -0.53, "H272": -0.22, "Zn49": 1.49, "Zn55": 1.5, "In35": 1.03, "In32": 1.15}, "localised orbitals over the valence edge of amorphous In₃GaZn₂O₈": [{"eV": 0.11, "spin": "both", "filling": 1.0, "largest_shares": {"H272": 0.18, "O256": 0.11, "H271": 0.08, "O242": 0.04}}]}}, "ends_in_HSE06": {"start": [{"atom": "H271", "bonds_angstrom": {"H272": 0.743}}, {"atom": "H272", "bonds_angstrom": {"H271": 0.743}}, {"atom": "Zn49", "bonds_angstrom": {"O94": 2.097, "O63": 2.097, "O80": 2.179, "O88": 2.256, "Zn55": 2.747, "In35": 2.932}}, {"atom": "Zn55", "bonds_angstrom": {"O120": 1.933, "O136": 2.034, "O116": 2.058, "Zn49": 2.747}, "bond_angles_degrees": [88.2, 90.3, 97.1, 98.7, 103.8, 157.4]}, {"atom": "In35", "bonds_angstrom": {"O231": 2.089, "O126": 2.187, "O91": 2.313, "O256": 2.314, "O65": 2.491, "Zn49": 2.932}}, {"atom": "In32", "bonds_angstrom": {"O256": 2.089, "O209": 2.123, "O80": 2.145, "O135": 2.154, "O257": 2.16}}], "end": [{"atom": "H271", "bonds_angstrom": {"Zn49": 1.641, "Zn55": 1.671}, "bond_angles_degrees": [128.4]}, {"atom": "H272", "bonds_angstrom": {"In35": 1.855, "In32": 1.934}, "bond_angles_degrees": [115.7]}, {"atom": "Zn49", "bonds_angstrom": {"H271": 1.641, "O94": 2.012, "O63": 2.034, "O80": 2.116, "O88": 2.206}}, {"atom": "Zn55", "bonds_angstrom": {"H271": 1.671, "O120": 1.888, "O136": 1.988, "O116": 2.007}, "bond_angles_degrees": [95.8, 96.1, 105.1, 109.6, 110.1, 137.3]}, {"atom": "In35", "bonds_angstrom": {"H272": 1.855, "O231": 2.041, "O126": 2.199, "O91": 2.269, "O256": 2.337, "O65": 2.484}}, {"atom": "In32", "bonds_angstrom": {"H272": 1.934, "O256": 2.16, "O135": 2.161, "O209": 2.185, "O80": 2.206, "O257": 2.213}}]}, "near_atoms_in_HSE06_angstrom": {"start": {"H272": [3.42, -1.91, 0.56], "H271": [3.74, -1.32, 0.88], "Zn49": [-1.83, 0.04, 0.41], "Zn55": [0.18, 1.54, -0.72], "In35": [0.74, -0.21, 1.8], "In32": [0.11, -2.55, -0.56], "O80": [-1.95, -1.98, -0.4], "O65": [2.44, 1.33, 0.84], "O94": [-2.95, 0.36, -1.34], "O209": [-0.51, -1.72, -2.41], "O256": [0.55, -2.5, 1.49], "O126": [0.17, 2.71], "O116": [-0.1, 3.28, 0.33], "Al148": [-1.3, -2.1], "O88": [-2.54, 2.1, 1.0], "O136": [1.78, 1.94, -1.91], "Ga16": [-1.06, 2.84, 1.91], "O120": [-1.02, 1.94, -2.18], "O135": [2.2, -2.71, -1.06], "O231": [2.52, -0.73, 2.76], "O63": [-3.15, -0.29, 2.0], "O91": [-0.48, -1.03, 3.59], "Zn42": [-1.04, -2.64, 2.68], "In19": [1.94, 3.34, 1.21], "Al181": [3.21, -1.61, -1.98], "O114": [4.23, -0.32, -1.4], "Ga15": [-4.08, 1.36, 1.88], "O257": [0.51, -4.64, -0.19], "In34": [2.98, -2.79, 2.99], "In28": [-4.93, -0.62, -0.48], "Ga5": [2.4, -4.59, -0.53], "O121": [3.14, -4.13, 1.17], "O77": [5.42, 0.76, 0.98], "O76": [-4.87, -2.29, 0.79], "Zn48": [5.09, -4.05, 1.12]}, "top, those over 0.1 Å from the start": {"H272": [0.0, 0.0, 0.0], "H271": [0.29, 0.18, -1.05], "Zn49": [-1.93, -0.09, 0.48], "Zn55": [0.25, 1.78, -1.0], "In35": [0.66, -0.43, 1.94], "In32": [0.07, -2.7, -0.55], "O94": [-2.48, 0.49, -1.46], "O209": [-0.51, -1.84, -2.41], "O256": [0.47, -2.72], "O126": [0.11, 1.54, 2.77], "O88": [-2.53, 2.0, 1.03], "O136": [1.91, 2.06, -2.05], "Ga16": [-1.04, 2.73, 1.93], "O120": [-0.97, 2.62, -2.24], "O231": [2.59, -0.9, 2.55], "O63": [-3.2, -0.38, 2.06], "O91": [-0.48, -1.18, 3.69], "Zn42": [-1.08, -2.76, 2.75], "Al181": [3.13, -1.68, -1.96], "O114": [4.06, -0.38, -1.27], "O257": [0.51, -4.78, -0.2], "In34": [3.0, -2.93, 2.96], "In28": [-5.18, -0.78, -0.31], "O76": [-4.98, -2.39, 0.91], "Zn48": [5.13, -4.18, 1.08]}, "end, those over 0.1 Å from the start": {"H272": [1.0, -0.72, 0.08], "H271": [-0.53, 0.68, 0.25], "Zn49": [-2.07, 0.13, 0.34], "Zn55": [0.12, 1.79, -0.83], "In35": [0.97, -0.36, 1.9], "In32": [0.23, -2.41, -0.45], "O80": [-1.91, -1.86, -0.35], "O94": [-3.01, 0.42, -1.41], "O256": [0.63, -2.66, 1.66], "O126": [0.15, 1.54, 2.64], "O116": [-0.1, 3.38, 0.37], "O120": [-1.1, 2.07, -2.25], "O231": [2.8, -0.86, 2.65], "O114": [4.18, -0.35, -1.32], "In34": [3.04, -2.91, 2.97]}}, "other_routes_in_r²SCAN": ["Its top lies 0.08 eV over the given one's.", "Its top lies 0.00 eV over the given one's."], "run_times": ["r²SCAN relaxation in our DFT code (270 atoms): 64 s on 16 vCPUs (AMD EPYC).", "r²SCAN single point with a search for lower states in our DFT code, 5 runs (269 to 271 atoms): 129 to 219 s each on 16 vCPUs (AMD EPYC, Intel Xeon).", "sketches of the reaction's routes from a model of springs: 4 s on 2 vCPUs (AMD EPYC).", "searches for saddles and their ends with a learned potential, and not DFT (271 atoms): 44 s on one shared H100.", "r²SCAN single point in our DFT code, 5 runs (271 atoms): 57 to 137 s each on 16 vCPUs (AMD EPYC, Intel Xeon).", "r²SCAN relaxation of a reaction's end in our DFT code, 9 runs (269 to 271 atoms): 120 to 446 s each on 16 vCPUs (AMD EPYC, Intel Xeon).", "search of the reaction's routes with the learned potential PET-MAD (271 atoms): 1,174 s on 16 vCPUs (Intel Xeon).", "r²SCAN elastic band in our DFT code, 3 runs (271 atoms): 1,861 to 5,841 s each on 16 vCPUs (AMD EPYC, Intel Xeon).", "HSE06 relaxation in our DFT code (270 atoms): 32 s on one H200.", "HSE06 single point with a search for lower states in our DFT code (270 atoms): 598 s on 32 vCPUs (AMD EPYC).", "HSE06 relaxation of a reaction's end in our DFT code, 3 runs (269 to 271 atoms): 14 to 17 s each on one H200.", "HSE06 elastic band in our DFT code (271 atoms): 160 s on one H200.", "HSE06 single point with a search for lower states in our DFT code, 4 runs (269 to 271 atoms): 33 to 36 s each on one H200.", "HISS single point with a search for lower states in our DFT code, 4 runs (269 to 271 atoms): 50 to 52 s each on one H200.", "HISS single point with a search for lower states in our DFT code (270 atoms): 909 s on 32 vCPUs (Intel Xeon).", "RPBE single point with a search for lower states in our DFT code, 5 runs (269 to 271 atoms): 122 to 141 s each on 16 vCPUs (AMD EPYC, Intel Xeon).", "r²SCAN+rVV10 single point with a search for lower states in our DFT code, 5 runs (269 to 271 atoms): 117 to 271 s each on 16 vCPUs (AMD EPYC, Intel Xeon).", "r²SCAN displacements of hydrogen in our DFT code, 3 runs (271 atoms): 309 to 501 s each on 16 vCPUs (AMD EPYC, Intel Xeon)."]}